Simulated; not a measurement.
{"formula": "FeSi2", "space_group": "Cmce", "property": "relaxed structure and ground state", "method": {"name": "r²SCAN", "program": "VASP 6.6.1", "in_general": "The crystal is relaxed with density functional theory in VASP, a plane-wave PAW code, using r²SCAN, a meta-GGA functional, with spin. DFT starts from a learned potential's guess (PET-MAD or PET-OMat) where that lies near the starting structure, and from the starting structure too where the guess goes far. A few collinear magnetic orders are tried wherever a moment survives, and the relaxation keeps the starting symmetry unless such an order lowers it. All this is at 0 K, for perfectly ordered crystals, without zero-point energy, spin–orbit coupling, a Hubbard U or long-range dispersion forces. VASP gives the energies, forces and stresses, and our own optimiser moves the atoms and the cell, with the stress corrected for the finite cutoff.", "caveats": ["r²SCAN puts the magnetic metals Cr, Fe and Co too low in energy beside many of their compounds, so one that has been made can seem unstable, most of all where that element is among its competing phases. In our tests, the formation energies of CoSb, Co₂P, Zr₂Co, HfCo₂, FeGe, FeSi and Cr₃Si lay about 0.1 to 0.2 eV per atom above measured ones, but those of Pt's alloys with Cr or Fe (CrPt₃, FePt, FePt₃ and Fe₃Pt) lay about as far below."]}, "notes": ["r²SCAN puts the magnetic metals Cr, Fe and Co too low in energy beside many of their compounds, so one that has been made can seem unstable, most of all where that element is among its competing phases. In our tests, the formation energies of CoSb, Co₂P, Zr₂Co, HfCo₂, FeGe, FeSi and Cr₃Si lay about 0.1 to 0.2 eV per atom above measured ones, but those of Pt's alloys with Cr or Fe (CrPt₃, FePt, FePt₃ and Fe₃Pt) lay about as far below."], "values": {"volume_Å3_per_atom": 12.2, "density_g_per_cm3": 5.08, "formation_energy_eV_per_atom": -0.281, "cohesive_energy_eV_per_atom": 4.95, "band_gap_eV": 0.96, "least_direct_gap_eV": 1.03, "magnetic_order": "none"}, "structure": {"cell": {"a": 9.81, "b": 7.7, "c": 7.751}, "sites": [["Fe", "8d", 0.2169, 0, 0], ["Fe", "8f", 0, 0.1933, 0.1879], ["Si", "16g", 0.1267, 0.0443, 0.7271], ["Si", "16g", 0.1282, 0.2266, 0.4507]], "relaxed_in": "r²SCAN", "starting_structure": "a measured one from the Crystallography Open Database", "before_relaxation": {"space_group": "Cmce", "cell": {"a": 9.863, "b": 7.791, "c": 7.833}, "sites": [["Fe", "8d", 0.2146, 0, 0], ["Fe", "8f", 0, 0.1914, 0.1851], ["Si", "16g", 0.1273, 0.045, 0.7261], ["Si", "16g", 0.1282, 0.2254, 0.4488]]}}, "measured": ["Measured at an unlisted temperature: a = 9.863 Å, b = 7.791 Å and c = 7.833 Å (Dusausoy et al., Acta Crystallographica B 27, 1209, 1971; COD 2106045). The relaxed volume is 2.7% smaller. In the measured cell, the relaxed fractional coordinates put every atom within 0.03 Å of its measured place."], "notes_on_the_results": {"notes": ["Relaxed FeSi₂: space group Cmce, 24 atoms in the primitive cell, 12.20 Å³ per atom, 5.08 g/cm³", "Neighbours: Fe1 has 8 Si at 2.31 to 2.36 Å and 2 Fe at 2.98 Å. Fe2 has 8 Si (4 at 2.31, 2 at 2.39 and 2 at 2.41 Å) and 2 Fe at 2.98 Å. Si1 has 4 Fe at 2.31 to 2.39 Å and 5 Si at 2.45 to 2.56 Å. Si2 has 4 Fe (2 at 2.31, 1 at 2.34 and 1 at 2.41 Å) and 5 Si at 2.47 to 2.56 Å.", "Formation energy: −0.281 eV per atom, from ferromagnetic bcc Fe (space group Im-3m) and Si (space group Fd-3m).", "Magnetism: no moments survive from a start with parallel spins.", "Band gap (r²SCAN): 0.96 eV, indirect, from the zone-boundary point k = (1, 0, 0) to a point near k = (0.19, 0, 0.33). The least direct gap is 1.03 eV, at the zone-boundary point k = (1, 0, 0). Here k is in the reciprocal axes of the conventional cell."]}, "run_times": {"this_calculation": ["VASP, r²SCAN single point (24 atoms, 16 k-points, spin-polarised, light settings): 6.5 min on 4 vCPUs (AMD EPYC).", "VASP, r²SCAN single point (24 atoms, 72 k-points): 6.9 min on 16 vCPUs (AMD EPYC).", "The learned potential PET-OMat, finite-difference Hessian to precondition DFT's relaxation, 2 runs (24 atoms): 10 to 12 s each on 4 vCPUs (AMD EPYC).", "VASP, r²SCAN relaxation, 2 runs (24 atoms): 7.0 min (16 k-points, 4 steps) and 12 min (36 k-points, 5 steps) on 16 vCPUs.", "VASP, r²SCAN single point with band energies (24 atoms, 72 k-points, bands at 130 k-points): 32 min on 16 vCPUs (AMD EPYC).", "Together these used 16 vCPU-hours."]}}